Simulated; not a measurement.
{"formula": "MgGa6Sn2", "space_group": "C2/m", "property": "orbital make-up of the electronic states", "method": {"name": "r²SCAN, with Löwdin's projections of the states", "program": "our DFT code", "known_error": "In our tests on 61 crystals, our DFT code and VASP agreed within 0.05 eV on a centre and 1 point on a share nine times in ten, but another choice of orbitals often changes a share by 10 to 60% of itself, and typically moves a centre by 0.1 eV, or by 0.3 for an early metal's d and 0.7 for a metal's p."}, "notes": ["Our DFT code projects the states on free atoms' orbitals, made orthogonal by Löwdin's method, and our own script averages over energy, so counts and shares are approximate.", "A shell's centre is the mean energy of the middle 80% of its filled states, over all its element's atoms, and its marks are the means around their 10% and 90% points. Its count includes its share of the bonds, so a formally empty shell has one too.", "Energies are from the Fermi level, and states are counted down to −17 eV. A shell may have gaps between its marks, so its centre is a mean and needn't be a level. Weight in a distant band can pull a mark far out, and the centre too.", "Densities of states are of both spins, and are converged to about 5%, except beside narrow peaks and in dips. Those at the Fermi level are averaged over about 0.1 eV, so beside a steep edge they take in its tail.", "The rest of the states lies in shells that aren't named, such as most elements' outer s, or in no orbital, as between the atoms. Most metals' empty p shells aren't projected on, so their neighbours' counts and shares take in part of that weight.", "These states are calculated without spin–orbit coupling, which would split Sn 5p.", "The remaining notes are on the crystal's structure and ground state.", "r²SCAN puts grey tin, the reference for Sn, about 0.1 eV per atom too far below white tin, the metal (against the real difference in Mehl et al., arXiv:2010.07168). So a metal's formation energy can be about 0.1 eV too high for each Sn atom, as our fit to measured intermetallics also finds, with a wide scatter. That changes its energy above the hull only where elemental Sn is a competing phase."], "caution": "The crystal's structure or ground state is in some doubt; see the notes after the results.", "structure": {"cell": {"a": 11.883, "b": 3.955, "c": 8.862, "beta": 118.09}, "sites": [["Mg", "2a", 0, 0, 0], ["Ga", "4i", 0.0365, 0, 0.7008], ["Ga", "4i", 0.334, 0, 0.0535], ["Ga", "4i", 0.3654, 0, 0.4098], ["Sn", "4i", 0.3378, 0, 0.7143]], "relaxed_in": "r²SCAN", "starting_structure": "a calculated one from the Alexandria database"}, "values": {"filled_shells": {"Ga 4s": {"electrons_per_atom": 1.2, "centre_eV": -5.68, "lower_mark_eV": -9.9, "upper_mark_eV": -1.4}, "Ga 4p": {"electrons_per_atom": 2.0, "centre_eV": -4.01, "lower_mark_eV": -9.0, "upper_mark_eV": -0.7}, "Sn 5s": {"electrons_per_atom": 1.5, "centre_eV": -6.72, "lower_mark_eV": -10.0, "upper_mark_eV": -2.1}, "Sn 5p": {"electrons_per_atom": 2.5, "centre_eV": -3.09, "lower_mark_eV": -7.7, "upper_mark_eV": -0.5}}, "states_at_the_fermi_level_per_eV_per_atom": 0.36, "mean_states_per_eV_per_atom_in_ranges_from_the_fermi_level": {"−1.5 to 0 eV": 0.4, "−0.3 to 0 eV": 0.38, "0 to 0.3 eV": 0.38, "0 to 1.5 eV": 0.39}, "shares_at_the_fermi_level_percent": {"Ga 4p": 47, "Sn 5p": 27, "Ga 4s": 17, "Sn 5s": 4, "the rest": 5}, "states_at_the_fermi_level_per_eV_per_atom_of_its_element": {"Ga 4s": 0.091, "Ga 4p": 0.26, "Sn 5s": 0.059, "Sn 5p": 0.43}}, "ground_state": {"method": "r²SCAN", "program": "our DFT code", "energy_above_hull_meV_per_atom": 139, "magnetic_order": "none"}, "notes_on_the_results": {"notes": ["Within 1.5 eV of the Fermi level the density of states, per eV and atom and averaged over about 0.1 eV, is highest (0.43) at +1.45 eV. Within 1.5 eV of the Fermi level it is lowest (0.36) at the Fermi level.", "The remaining notes are on the crystal's structure and ground state.", "Started from a learned potential's guess instead, DFT relaxes the crystal into another form, with space group C2/m and 20.76 Å³ per atom, which is 5 meV per atom lower."]}, "run_times": {"this_property": ["Our DFT code, r²SCAN single point with density of states (9 atoms, 10×10×10 k-mesh, 18×18×18 k-mesh for the density of states): 2.2 min on 16 vCPUs (Intel Xeon)."]}}